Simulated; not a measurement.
{"formula": "MoI2", "space_group": "Cmce", "property": "a structure, formation energy and energy above competing phases from up to four learned potentials", "method": {"name": "a look by learned potentials, starting from the crystal as relaxed in r²SCAN+U+rVV10 (U = 2.7 eV on Mo)", "program": "UPET 0.3.1; MACE 0.3.16; ASE 3.30", "run_in": "the learned potential PET-MAD", "as_run": ["Learned potentials relaxed the crystal again, with its symmetry kept, so the structure and all values here come from their relaxations and not from DFT's. They give no moments and no gap. This is PET-MAD's structure."], "in_general": "Up to four learned potentials, and not DFT, relax the crystal, its elements and its likeliest competing phases: PET-MAD 1.6 and PET-OMATPES, which learned r²SCAN, and PET-OMat and MACE-MPA-0, which learned PBE. The first that suits it gives the values. None has dispersion or tells magnetic orders apart. For nine in ten dense, nonmagnetic crystals, volume was within 1% of r²SCAN's, and energy above competing phases within 25 meV per atom. ASE relaxes each structure, and our own scripts compare their energies. A gas is taken as a solid, with a fixed correction to r²SCAN's gas in the potentials that learned that functional."}, "notes": ["potential | learned from | space group | volume (Å³ per atom) | formation energy (eV per atom) | height above the lowest mixture (meV per atom)", "Fixed settings of the potentials' relaxations of a crystal and its competing phases, unless a run says otherwise: BFGS moves the atoms and the cell together, in steps of up to 0.15 Å, until the forces are under 0.003 eV/Å or ten energies in a row lie within 0.04 meV per atom. It stops after 300 steps, or fewer in a cell of over 20 atoms, and has then settled only if its energy moved by under 2 meV per atom in the last fifth of those steps."], "caution": "Some of these results are doubtful; see the notes after them.", "values": {"volume_in_a_learned_potential_at_its_own_relaxed_structure_in_Å³_per_atom": 37.34, "formation_energy_in_a_learned_potential_at_its_own_relaxed_structures_in_eV_per_atom": -0.463, "energy_above_competing_phases_in_a_learned_potential_at_its_own_relaxed_structures_in_meV_per_atom": -145}, "structure": {"cell": {"a": 15.809, "b": 12.66, "c": 12.659}, "sites": [["Mo", "8d", 0.1187, 0, 0], ["Mo", "8f", 0, 0.0652, 0.1335], ["Mo", "8f", 0, 0.1336, 0.935], ["I", "8d", 0.2972, 0, 0], ["I", "8f", 0, 0.1532, 0.3468], ["I", "16g", 0.1244, 0.0728, 0.7905], ["I", "16g", 0.125, 0.2093, 0.0727]], "relaxed_in": "r²SCAN+U+rVV10 (U = 2.7 eV on Mo)", "starting_structure": "a measured one from the Crystallography Open Database"}, "notes_on_the_results": {"notes": ["Learned potentials relaxed the crystal again, with its symmetry kept, so the structure and all values here come from their relaxations and not from DFT's. They give no moments and no gap. This is PET-MAD's structure.", "Relaxed MoI₂: space group Cmce, 36 atoms in the primitive cell, 37.34 Å³ per atom, 5.18 g/cm³", "{\"group\": \"Cmce\", \"cell\": {\"a\": 16.455, \"b\": 12.783, \"c\": 12.782}, \"sites\": [[\"Mo\", \"8d\", 0.1144, 0, 0], [\"Mo\", \"8f\", 0, 0.0679, 0.1301], [\"Mo\", \"8f\", 0, 0.1302, 0.9323], [\"I\", \"8d\", 0.287, 0, 0], [\"I\", \"8f\", 0, 0.1584, 0.3415], [\"I\", \"16g\", 0.1197, 0.0664, 0.7906], [\"I\", \"16g\", 0.1198, 0.2093, 0.0663]]}", "Neighbours: Mo1, Mo2 and Mo3 have 4 Mo at 2.65 to 2.66 Å and 5 I at 2.80 to 2.94 Å. I1 has 1 Mo at 2.84 Å. I2 has 2 Mo at 2.94 Å (136° apart). I3 and I4 have 3 Mo at 2.80 to 2.81 Å.", "The strongest bonds, judged by their lengths, form layers, and the shortest contact between those is I–I at 4.11 Å.", "PET-MAD | r²SCAN | Cmce | 37.34 | −0.463 | −145", "PET-OMATPES | r²SCAN | Cmce | 37.31 | −0.475 | −155", "PET-OMat | PBE | Cmce | 40.46 | −0.400 | −129", "MACE-MPA-0 | PBE | Cmce | 38.06 | −0.395 | −130", "Each potential's energies are on its own scale. It relaxed the elements too, and the listed phases that were likeliest to compete: 2 compounds of other formulas. In PET-MAD the energy above these competing phases is −145 meV per atom, which is the height above the mixture.", "In each potential, the lowest mixture is 89% MoI₃ (from OQMD, space group P2_1/m) and 11% elemental Mo (space group Im-3m), by atoms.", "PET-MAD learned plain r²SCAN, with no Hubbard U and no fitted references, so its energies aren't on the scale of a ground state in r²SCAN+U+rVV10. This crystal's bonds form no network in three dimensions. If its parts are held together only weakly, the volume can be far off, since the energy then changes little with the gaps between them and no potential has dispersion.", "Relaxing the crystal took 25 steps in PET-MAD, 14 steps in PET-OMATPES (from PET-MAD's result), 30 steps in PET-OMat and 28 steps in MACE-MPA-0."], "on_the_method": {"caveats": ["PET-MAD learned plain r²SCAN, with no Hubbard U and no fitted references, so its energies aren't on the scale of a ground state in r²SCAN+U+rVV10. This crystal's bonds form no network in three dimensions. If its parts are held together only weakly, the volume can be far off, since the energy then changes little with the gaps between them and no potential has dispersion."]}}, "run_times": {"this_calculation": ["The learned potentials MACE-MPA-0, PET-MAD, PET-OMat and PET-OMATPES, relaxation in each, 7 runs: from 24 s (4 atoms) to 89 s (48 atoms) on 4 vCPUs, summing to 4.9 min."]}}